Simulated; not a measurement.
{"formula": "Li4Y3USe8", "space_group": "R-3m", "property": "a calculation that gave no result", "of": {"calculation": "an absorption spectrum", "settings": {"gap": "HSE06", "wavelength": 589, "thickness": 500}}, "method": {"name": "an absorption spectrum, for the crystal as relaxed in r²SCAN", "program": "dft"}, "notes": ["The remaining notes are on the crystal's structure and ground state.", "A partly filled 5f shell has several states in r²SCAN, and a calculation can end in one that is up to 0.1 eV per atom above the lowest, with another gap and another ranking of the magnetic orders.", "The ground state's moments on uranium are the spins alone, without the orbital moments that spin–orbit coupling brings. The real moments on uranium, and their order, may be quite different, or they may vanish.", "The ground state's band edges weren't searched for again with spin–orbit coupling, so its gap with that may be too wide. The ground state's two gaps alone don't show whether spin–orbit coupling has inverted the bands.", "r²SCAN can choose the wrong magnetic order, or give one to a crystal that really has none."], "caution": "The crystal's structure or ground state is in some doubt; see the notes after the results.", "structure": {"cell": {"a": 8.192, "c": 19.524}, "sites": [["Li", "3a", 0, 0, 0], ["Li", "9e", 0.5, 0, 0], ["Y", "9d", 0.5, 0, 0.5], ["U", "3b", 0, 0, 0.5], ["Se", "6c", 0, 0, 0.2504], ["Se", "18h", 0.1633, 0.8367, 0.082]], "relaxed_in": "r²SCAN", "starting_structure": "a calculated one from the Alexandria database"}, "ground_state": {"method": "r²SCAN", "program": "dft", "energy_above_hull_meV_per_atom": 12, "magnetic_order": "antiferromagnetic"}, "notes_on_the_results": {"notes": ["It was stopped before it finished.", "The remaining notes are on the crystal's structure and ground state.", "In r²SCAN, a gap as narrow as this crystal's is often half the real one, or less."]}, "run_times": {"this_calculation": ["r²SCAN single point with independent-particle optics, unfinished (32 atoms, 392 k-points, 193 empty bands, spin-polarised): 5.0 h on 32 vCPUs (Intel Xeon)."]}}